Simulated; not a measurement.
{"formula": "BaNiF4", "space_group": "Cmc2_1", "property": "the electronic and static permittivities, Born charges and optical vibrations at Γ", "method": {"name": "the dielectric response, starting from the crystal as relaxed in r²SCANh", "program": "our DFT code", "run_in": "r²SCAN, with HSE06's ε∞", "as_run": ["A magnet's response isn't set up here in r²SCANh, so the crystal was relaxed again in r²SCAN. Its cell is then 0.2% larger, and its gap on the k-mesh is 3.23 eV."], "in_general": "Perturbation theory gives the electronic permittivity and, except in most magnets, the Born charges. Where it can't take the ground state's functional, another stands in. Harmonic vibrations give the ions' part. Against measurements, r²SCAN's electronic permittivity was typically 5% off (HSE06's 2%), at worst 31% high or 66% low, and the top frequency 3%. Across 120 crystals, r²SCAN's static permittivity was typically 4% off below 20, and 21% above. Our DFT code gives the electrons' response and force constants. A repeat uses VASP. Our own scripts take slopes where runs give only forces or Berry phases, impose symmetry and sum rules, find the modes, and apply Gonze and Lee's formulas.", "caveats": ["Our DFT code calculated the vibrations at Γ and the Born charges in r²SCAN, from the forces and the Berry phases with atoms moved, for the relaxed crystal, in its magnetic order and averaged over that order's domains. Perturbation theory here doesn't take that functional with spin, so the electronic permittivity is HSE06's, on the same structure. In our tests HSE06's electronic permittivity was 5% below the measured one in MnO, and 7 to 25% below PBEsol+U's in four oxides."]}, "notes": ["A magnet's response isn't set up here in r²SCANh, so the crystal was relaxed again in r²SCAN. Its cell is then 0.2% larger, and its gap on the k-mesh is 3.23 eV.", "Our DFT code calculated the vibrations at Γ and the Born charges in r²SCAN, from the forces and the Berry phases with atoms moved, for the relaxed crystal, in its magnetic order and averaged over that order's domains. Perturbation theory here doesn't take that functional with spin, so the electronic permittivity is HSE06's, on the same structure. In our tests HSE06's electronic permittivity was 5% below the measured one in MnO, and 7 to 25% below PBEsol+U's in four oxides."], "structure": {"cell": {"a": 4.154, "b": 14.42, "c": 5.783}, "sites": [["Ba", "4a", 0, 0.145, 0], ["Ni", "4a", 0, 0.4115, 0.0364], ["F", "4a", 0, 0.0814, 0.5396], ["F", "4a", 0, 0.3019, 0.2376], ["F", "4a", 0, 0.3312, 0.7661], ["F", "4a", 0, 0.4758, 0.3452]], "relaxed_in": "r²SCANh", "starting_structure": "a measured one from the Crystallography Open Database"}, "values": {"electronic_permittivity": "2.4 (in HSE06, on the structure from r²SCAN)", "static_permittivity": 10.0, "refractive_index": "1.548 (in HSE06, on the structure from r²SCAN)", "birefringence": "0.04 (in HSE06, on the structure from r²SCAN)", "lowest_optical_vibration_at_Γ_in_cm⁻¹": "53 (in r²SCAN)", "highest_vibration_at_Γ_without_the_longitudinal_shift_in_cm⁻¹": "508 (in r²SCAN)", "highest_vibration_at_Γ_with_the_longitudinal_shift_in_cm⁻¹": 530}, "notes_on_the_results": {"notes": ["Electronic permittivity ε∞, with the ions held: 2.45 along a, 2.33 along b and 2.41 along c, with a mean of 2.40. Well below the gap and above the vibrations, the mean gives a refractive index of 1.548, and the birefringence is 0.040.", "Born charges in e, as means over directions: Ba +2.68 (principal values +2.37, +2.81 and +2.86), Ni +2.09, F1 −1.19 (principal values −1.79, −1.02 and −0.75), F2 −1.23 (principal values −1.41, −1.19 and −1.09), F3 −1.22 (principal values −1.46, −1.21 and −0.99), F4 −1.14 (principal values −1.62, −0.90 and −0.89). For a shift and a field along c they are +2.71, +2.18, −1.00, −1.19, −1.41 and −1.29.", "Static permittivity, with the ions free and the cell held: 7.80 along a, 14.2 along b and 8.11 along c, with a mean of 10.0. Of the 7.65 that the ions add to the mean, 2.84 comes from the vibration at 53 cm⁻¹ (kinetic energy 61% Ba, 29% F and 10% Ni) and 1.08 from that at 232 cm⁻¹ (69% F and 27% Ni). The polar vibrations' mean frequency, weighted by what each adds and taken over inverse squares, is 77 cm⁻¹.", "Optical vibrations at Γ, without the longitudinal shift, run from 53 to 508 cm⁻¹, and number 33. The lowest one's kinetic energy is 61% Ba, 29% F and 10% Ni, and the highest one's 94% F. With the field that a long polar wave brings, the highest frequency in any direction is 530 cm⁻¹, and that vibration's kinetic energy is 82% F and 18% Ni.", "For comparison, the crystal was relaxed again and calculated wholly in PBEsol, with a U of 6.2 eV on Ni. Its volume there is 0.2% larger. That gives a mean electronic permittivity of 2.60 and a static one of 11.4, with the lowest vibration at 47 cm⁻¹."]}, "run_times": {"this_calculation": ["Our DFT code, r²SCAN single point (24 atoms, 24 k-points, spin-polarised): 16 s on 4 vCPUs (AMD EPYC).", "Our DFT code, r²SCAN single point (24 atoms, 120 k-points, spin-polarised): 18 s on 16 vCPUs (AMD EPYC).", "Our DFT code, r²SCAN relaxation (24 atoms, 24 k-points, spin-polarised, 5 steps): 28 s on 16 vCPUs (AMD EPYC).", "Our DFT code, r²SCAN single point with band energies, 2 runs (24 atoms, 120 k-points, spin-polarised): 42 s (bands at 85 k-points) and 66 s (bands at 25 k-points) on 16 vCPUs (AMD EPYC).", "Our DFT code, r²SCAN finite-difference Γ-point phonons with their ground state (24 atoms, 24 k-points, spin-polarised): 49 min on 16 vCPUs (Intel Xeon).", "Our DFT code, r²SCAN single point with Berry-phase polarisation, 37 runs (24 atoms, 36 k-points, spin-polarised): 48 s to 3.3 min each on 16 vCPUs, summing to 69 min.", "Our DFT code, HSE06 single point (24 atoms, 8 k-points, spin-polarised): 44 s on 16 vCPUs (AMD EPYC).", "Our DFT code, HSE06 DFPT permittivity and Born charges with their ground state (24 atoms, 8 k-points, spin-polarised): 12 min on 16 vCPUs (AMD EPYC).", "Our DFT code, PBEsol+U single point (24 atoms, 24 k-points, spin-polarised): 14 s on 4 vCPUs (AMD EPYC).", "Our DFT code, PBEsol+U single point (24 atoms, 120 k-points, spin-polarised): 17 s on 16 vCPUs (AMD EPYC).", "Our DFT code, PBEsol+U relaxation (24 atoms, 24 k-points, spin-polarised, 6 steps): 22 s on 16 vCPUs (Intel Xeon).", "Our DFT code, PBEsol+U single point with band energies, 2 runs (24 atoms, 120 k-points, spin-polarised): 21 s (bands at 21 k-points) and 36 s (bands at 84 k-points) on 16 vCPUs (AMD EPYC).", "Our DFT code, PBEsol+U DFPT Γ-point phonons, permittivity and Born charges with their ground state (24 atoms, 24 k-points, spin-polarised): 32 min on 16 vCPUs (AMD EPYC).", "Together these used 45 vCPU-hours."]}}